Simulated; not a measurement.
{"material": "AlN with In on 8.33% of the cation sites, with the dopants confined to every second basal plane, stress-free", "wanted": "its permittivity, stiffness and piezoelectric constants", "series": ["AlN with 4 In on cation sites, in a cell of 48 formula units, stress-free: the dopants' arrangement changes", "AlN with 4 X on cation sites, in a cell of 48 formula units, with the dopants confined to every second basal plane, stress-free: the element X changes", "AlN with n In on cation sites, in a cell of 48 formula units, with the dopants confined to every second basal plane, stress-free: the number n changes"], "method": "Plane-wave PAW DFT in our DFT code, at 0 K, in a neutral periodic cell of 48 formula units, Al44In4N48, with a smooth cutoff centred at 570 eV (510 in HSE06). Structures were searched with the learned potential PET-MAD, and relaxed on the forces of r²SCAN+rVV10. The cell's a and c are relaxed, and it keeps its hexagonal shape. Values in r²SCAN, PBEsol, LDA and HSE06 are each relaxed again in that functional, on its own lattice. Gaps are between the last filled and the first empty level on four k-points that include Γ, after a search for lower electronic states. Optical permittivities and Born charges are by perturbation theory, on k-points that our DFT code refines. The ions' harmonic response, the stiffness and the Berry phases are by finite differences on the k-point (¼, ¼, ¼), and in HSE06 on those four points.", "definitions": "Permittivities are relative and at fixed strain, stiffnesses are at fixed field, and piezoelectric constants are the proper ones. All are those of one domain, with no part from moving walls, hopping defects or a change of phase. Axis 3 is c, from a cation to the anion that it bonds along c, and the tensors are averaged about it. d33f = e33/C33 and e31f = e31 − e33·C13/C33 are a clamped film's, kt² = e33²/(e33² + ε₀·ε33·C33), and the sound speed is the longitudinal one at open circuit. The effective polar frequency is that at which one vibration with all the Born charges' strength would give the ions' part of the permittivity. The shifts are means along axis 3, for a field or a strain along it, and linearity is tested only there. Coordinations are Hoppe's effective ones.", "known_errors": ["Mean errors of r²SCAN+rVV10 against measurements at room temperature, with marks that were set beforehand: undoped wurtzites' stiffness, 5% on 15 values (mark 10%); undoped wurtzites' piezoelectric constants, 17% on 6 values (mark 20%); undoped wurtzites' static permittivity, 8% on 5 values (mark 15%); AlScN's stiffness, 5% on 14 values (mark 10%) and 8% on 6 changes with doping (mark 50%); AlScN's piezoelectric constants e, 10% on 11 values (mark 20%) and 22% on 2 changes with doping (mark 50%); AlScN's piezoelectric constants d, 13% on 7 values (mark 30%); d33 in wurtzite alloys other than AlScN, 57% on 4 values (mark 30%), which misses; their gain in d33, 37% on 6 changes with doping (mark 50%); AlN alloys' coupling, 36% on 7 values (mark 30%) and 65% on 2 changes with doping (mark 50%), which misses; AlN alloys' sound speed, 6% on 5 values (mark 7%) and 20% on 3 changes with doping (mark 50%); AlN alloys' static permittivity, 19% on 8 values (mark 20%); wurtzites' optical permittivity, 12% on 11 values (mark 10%) and 37% on 5 changes with doping (mark 50%), which misses.", "For AlN and its alloys alone, the sizes were off by these amounts: static permittivity −35 to +15% (9 values); constants e −13 to +24% (14 values); constants d −22 to +28% (9 values); coupling −4 to +94% (7 values); stiffness −16 to +14% (19 values); optical permittivity −6 to −3% (3 values).", "Most alloys' measured values are films' or resonators', and laboratories differ by up to about half, so that error may not all be the method's. Strained films, GaN's piezoelectric constants and hosts other than AlN, GaN and ZnO weren't checked against measurements.", "Against denser k-meshes, in three alloys, the semilocal permittivities, stiffnesses and e33 moved by 0.2% at most, and the shears' e by under 2%.", "In 8 polar cells VASP, along our DFT code's patterns of shifts, differed on average by 12.6% in the ions' part of ε33, 1.2% in e33 and 0.3% in C33.", "In 12 nitride alloys, the standard deviation between two or three quasi-random arrangements was 0 to 8% in e33, 1 to 12% in d33f and 0 to 5% in ε33."], "phases": {"wurtzite": {"static_permittivity_33": {"r²SCAN+rVV10": 9.43, "r²SCAN": 9.47, "PBEsol": 10.08, "LDA": 9.79, "HSE06": 9.39}, "static_permittivity_11": {"r²SCAN+rVV10": 8.08, "r²SCAN": 8.11, "PBEsol": 8.6, "LDA": 8.39, "HSE06": 8.02}, "optical_permittivity_33": {"r²SCAN+rVV10": 4.58, "r²SCAN": 4.57, "PBEsol": 5.0, "LDA": 4.88, "HSE06": 4.48}, "optical_permittivity_11": {"r²SCAN+rVV10": 4.38, "r²SCAN": 4.37, "PBEsol": 4.76, "LDA": 4.66, "HSE06": 4.3}, "e33_C_per_m2": {"r²SCAN+rVV10": 1.43, "r²SCAN": 1.38, "PBEsol": 1.48, "LDA": 1.54, "HSE06": 1.44}, "e31_C_per_m2": {"r²SCAN+rVV10": -0.6, "r²SCAN": -0.57, "PBEsol": -0.62, "LDA": -0.65, "HSE06": -0.59}, "e15_C_per_m2": {"r²SCAN+rVV10": -0.34, "r²SCAN": -0.32, "PBEsol": -0.36, "LDA": -0.38, "HSE06": -0.34}, "d33_pm_per_V": {"r²SCAN+rVV10": 5.0, "r²SCAN": 4.9, "PBEsol": 5.7, "LDA": 5.7, "HSE06": 5.1}, "d31_pm_per_V": {"r²SCAN+rVV10": -2.2, "r²SCAN": -2.1, "PBEsol": -2.5, "LDA": -2.5, "HSE06": -2.2}, "d15_pm_per_V": {"r²SCAN+rVV10": -3.0, "r²SCAN": -2.8, "PBEsol": -3.5, "LDA": -3.6, "HSE06": -3.0}, "d33f_pm_per_V": {"r²SCAN+rVV10": 3.8, "r²SCAN": 3.69, "PBEsol": 4.24, "LDA": 4.2, "HSE06": 3.85}, "e31f_C_per_m2": {"r²SCAN+rVV10": -1.0, "r²SCAN": -0.96, "PBEsol": -1.07, "LDA": -1.12, "HSE06": -1.01}, "thickness_coupling_kt2_percent": {"r²SCAN+rVV10": 6.1, "r²SCAN": 5.7, "PBEsol": 6.6, "LDA": 6.9, "HSE06": 6.2}, "C33_GPa": {"r²SCAN+rVV10": 375, "r²SCAN": 374, "PBEsol": 348, "LDA": 365, "HSE06": 373}, "C11_GPa": {"r²SCAN+rVV10": 385, "r²SCAN": 384, "PBEsol": 358, "LDA": 375, "HSE06": 385}, "C12_GPa": {"r²SCAN+rVV10": 137, "r²SCAN": 134, "PBEsol": 132, "LDA": 140, "HSE06": 137}, "C13_GPa": {"r²SCAN+rVV10": 106, "r²SCAN": 104, "PBEsol": 105, "LDA": 111, "HSE06": 108}, "C44_GPa": {"r²SCAN+rVV10": 113, "r²SCAN": 113, "PBEsol": 102, "LDA": 107, "HSE06": 113}, "sound_speed_along_c_km_per_s": {"r²SCAN+rVV10": 10.34, "r²SCAN": 10.33, "PBEsol": 10.02, "LDA": 10.17, "HSE06": 10.32}, "gap_eV": {"r²SCAN+rVV10": 3.94, "r²SCAN": 3.95, "PBEsol": 3.31, "LDA": 3.55, "HSE06": 4.75}, "lattice_constants_A": {"r²SCAN+rVV10": [3.138, 5.039], "r²SCAN": [3.142, 5.046], "PBEsol": [3.146, 5.05], "LDA": [3.121, 5.01], "HSE06": [3.139, 5.034]}, "what_explains_them_in_r²SCAN+rVV10": {"c_over_a": 1.606, "mean_u": 0.381, "least_and_most_buckling_of_a_column_A": [0.37, 0.66], "volume_per_cation_site_A3": 21.48, "density_g_per_cm3": 3.734, "by_element": {"Al": {"coordination": 4.0, "bond_A": 1.895, "bader_charge_e": 2.5, "born_charge_11_33_e": [2.55, 2.68], "shift_against_N_pm_per_MV_per_cm": 0.21, "shift_against_N_pm_per_percent_of_strain": 0.88}, "In": {"coordination": 4.0, "bond_A": 2.108, "bader_charge_e": 1.56, "born_charge_11_33_e": [2.61, 2.92], "shift_against_N_pm_per_MV_per_cm": 0.29, "shift_against_N_pm_per_percent_of_strain": 1.62}, "N": {"coordination": 3.9, "bond_A": 1.903, "bader_charge_e": -2.42, "born_charge_11_33_e": [-2.55, -2.7]}}, "effective_polar_frequency_11_33_per_cm": [654, 604], "ions'_part_of_the_permittivity_33": {"linear": 4.85, "between fields of ±1 MV/cm": 4.85}, "with_the_ions_clamped": {"e33_C_per_m2": -0.48, "C33_GPa": 463}, "ions'_part_of_e33_C_per_m2": {"linear": 1.9, "between strains of ±0.5%": 1.9}}}}, "changes": {"from": "AlN with In on 8.33% of the cation sites, stress-free", "the wurtzite phase's static permittivity along c": {"r²SCAN+rVV10": -0.03, "r²SCAN": -0.03, "PBEsol": -0.04, "LDA": -0.04, "HSE06": -0.03, "methods_agree_on_the_sign": "too close to tell"}, "the wurtzite phase's e33, in C/m²": {"r²SCAN+rVV10": -0.01, "r²SCAN": -0.01, "PBEsol": -0.01, "LDA": -0.01, "HSE06": -0.01, "methods_agree_on_the_sign": "too close to tell"}, "the wurtzite phase's d33 with its plane clamped, in pm/V": {"r²SCAN+rVV10": -0.07, "r²SCAN": -0.06, "PBEsol": -0.08, "LDA": -0.07, "HSE06": -0.07, "methods_agree_on_the_sign": "yes"}, "the wurtzite phase's thickness coupling kt², in %": {"r²SCAN+rVV10": -0.1, "r²SCAN": -0.2, "PBEsol": -0.1, "LDA": -0.2, "HSE06": -0.2, "methods_agree_on_the_sign": "too close to tell"}, "the wurtzite phase's C33, in GPa": {"r²SCAN+rVV10": 3, "r²SCAN": 3, "PBEsol": 3, "LDA": 3, "HSE06": 3, "methods_agree_on_the_sign": "yes"}}, "r²SCAN+rVV10_structure_of_the_wurtzite_phase": {"cell_A": [[9.413, 0.0, 0.0], [0.0, 10.87, 0.0], [0.0, 0.0, 10.077]], "fractional_positions": {"Al": "0.9989 0.9981 0.9990; 0.1636 0.2531 0.9999; 0.9992 0.1657 0.2488; 0.1627 0.4157 0.2459; 0.9950 0.9998 0.5006; 0.1605 0.2520 0.4995; 0.9997 0.1664 0.7492; 0.1638 0.4164 0.7546; 0.9985 0.5001 0.9999; 0.1627 0.7460 0.9997; 0.9993 0.6655 0.2495; 0.1609 0.9140 0.2512; 0.9951 0.4992 0.4994; 0.1617 0.7492 0.4996; 0.9997 0.6653 0.7493; 0.1625 0.9146 0.7511; 0.5015 0.2584 0.0000; 0.3335 0.1723 0.2515; 0.5037 0.4168 0.2457; 0.5047 0.2533 0.5000; 0.3333 0.1726 0.7504; 0.5020 0.4176 0.7549; 0.3316 0.5001 0.0001; 0.5019 0.7423 0.0004; 0.3328 0.6695 0.2460; 0.5037 0.9131 0.2573; 0.5043 0.7475 0.5002; 0.3328 0.6679 0.7549; 0.5019 0.9128 0.7470; 0.8351 0.2537 0.9992; 0.6670 0.1685 0.2549; 0.8334 0.4166 0.2496; 0.6723 0.9997 0.5012; 0.8346 0.2502 0.4993; 0.6671 0.1702 0.7454; 0.8340 0.4164 0.7493; 0.6701 0.5005 0.9994; 0.8362 0.7465 0.9989; 0.6680 0.6658 0.2494; 0.8352 0.9151 0.2547; 0.6718 0.4991 0.4996; 0.8335 0.7480 0.4993; 0.6675 0.6654 0.7496; 0.8360 0.9143 0.7461", "In": "0.3316 0.0011 0.0011; 0.3314 0.0015 0.4982; 0.3327 0.4998 0.4988; 0.6712 0.0021 0.0000", "N": "0.9980 0.9998 0.1885; 0.1651 0.2489 0.1880; 0.9985 0.1643 0.4389; 0.1477 0.4110 0.4323; 0.0002 0.0009 0.6885; 0.1648 0.2515 0.6895; 0.9994 0.1657 0.9398; 0.1634 0.4178 0.9434; 0.9978 0.5004 0.1883; 0.1644 0.7493 0.1882; 0.9983 0.6638 0.4394; 0.1465 0.9092 0.4366; 0.0000 0.4995 0.6894; 0.1666 0.7486 0.6895; 0.9996 0.6625 0.9386; 0.1509 0.9069 0.9367; 0.3336 0.9999 0.2153; 0.5019 0.2496 0.1885; 0.3331 0.1879 0.4375; 0.5184 0.4120 0.4321; 0.3323 0.0016 0.7109; 0.5000 0.2531 0.6884; 0.3340 0.1864 0.9369; 0.5016 0.4224 0.9436; 0.3328 0.4997 0.1925; 0.5021 0.7495 0.1891; 0.3328 0.6844 0.4330; 0.5179 0.9088 0.4424; 0.3326 0.4997 0.7099; 0.4998 0.7460 0.6886; 0.3314 0.6660 0.9440; 0.5020 0.8980 0.9301; 0.6680 0.0007 0.2096; 0.8329 0.2499 0.1899; 0.6681 0.1662 0.4439; 0.8334 0.4151 0.4392; 0.6682 0.0008 0.6920; 0.8353 0.2508 0.6883; 0.6666 0.1852 0.9324; 0.8351 0.4177 0.9388; 0.6692 0.5006 0.1880; 0.8336 0.7503 0.1900; 0.6687 0.6638 0.4393; 0.8341 0.9141 0.4432; 0.6673 0.4991 0.6900; 0.8335 0.7478 0.6883; 0.6697 0.6644 0.9393; 0.8487 0.9066 0.9321"}}, "run_times": ["one phase's search with PET-MAD, and its r²SCAN+rVV10 relaxations in our DFT code, 2 runs (96 atoms): 104 to 164 s each on 8 vCPUs (AMD EPYC).", "r²SCAN+rVV10 relaxations and responses to fields and strains, for 1 phase, in our DFT code (96 atoms): 45 s on one H200.", "the phases relaxed again in r²SCAN, in our DFT code, with steps from PET-MAD (96 atoms): 64 s on 8 vCPUs (AMD EPYC).", "r²SCAN relaxations and responses to fields and strains, for 1 phase, in our DFT code (96 atoms): 29 s on one H200.", "the phases relaxed again in PBEsol, in our DFT code, with steps from PET-MAD (96 atoms): 35 s on 8 vCPUs (AMD EPYC).", "PBEsol relaxations and responses to fields and strains, for 1 phase, in our DFT code (96 atoms): 31 s on one H200.", "the phases relaxed again in LDA, in our DFT code, with steps from PET-MAD (96 atoms): 45 s on 8 vCPUs (AMD EPYC).", "LDA relaxations and responses to fields and strains, for 1 phase, in our DFT code (96 atoms): 22 s on one H200.", "HSE06 relaxations and responses to fields and strains, for 1 phase, in our DFT code (96 atoms): 95 s on one H200."]}